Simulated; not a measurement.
{"formula": "SrPtAs2", "space_group": "P2/m", "property": "optical response and colour of a metal", "method": {"name": "r²SCAN", "program": "dft", "known_error": "In our tests on 21 metals, its reflectance near 633 nm missed the measured one by 4 percentage points in the median, but by 19 to 28 in copper, TiN and AuAl₂, and in an earlier test by 38 in VN."}, "notes": ["The spectrum is that of independent particles, without local fields or spin–orbit coupling. The free electrons' damping isn't calculated, but taken as 0.1 eV. The transitions between bands are smeared by 0.1 eV, and their lifetimes, which would smooth peaks and dips, are left out.", "A reflectance is a flat surface's at normal incidence, and the colour is that of its mirror reflection in daylight. They and ε are means over polarisations. The film is free-standing and has that mean ε, and the sunlight is AM1.5G. The sphere is far smaller than the wavelength, and a value for a range is a mean over photon energy.", "The lowest plasmon is taken as the first energy at which ε₁ rises through zero with an ε₂ under 2, or under 5 if that zero is sharp. The strongest peak of energy loss can lie far higher. Over 8 eV ε₁ often grazes zero, so the plasmon can be many eV wide, and another zero could have counted. Its energy hasn't been tested against measurement."], "structure": {"cell": {"a": 4.805, "b": 4.03, "c": 4.965, "beta": 100.33}, "sites": [["Sr", "1a", 0, 0, 0], ["Pt", "1g", 0.5, 0, 0.5], ["As", "2n", 0.2501, 0.5, 0.6357]], "relaxed_in": "r²SCAN", "starting_structure": "a calculated one from the Alexandria database"}, "values": {"unscreened_plasma_energy_of_free_electrons_eV": 2.4, "least_unscreened_plasma_energy_over_polarisations_eV": 1.66, "polarisation_of_plasmon_and_onset": "in the direction in which the crystal conducts best", "lowest_plasmon_eV": 11.89, "interband_onset_eV": null, "reflectance_percent": {"450 nm": 39, "550 nm": 42, "633 nm": 44, "650 nm": 45}, "permittivity_at_633_nm": {"ε1": 7.0, "ε2": 17}, "interband_ε2": {"0.5 eV": 3.9, "0.75 eV": 3.7, "1 eV": 4.5, "1.25 eV": 6.8, "1.5 eV": 16, "2 eV": 17, "3 eV": 9.8, "5 eV": 9.3}, "colour_CIELAB": {"L*": 71, "a*": 2, "b*": 4, "C*": 4}, "sunlight_absorbed_by_an_opaque_piece_percent": 60, "daylight_through_a_10_nm_film_percent": 31, "width_of_hyperbolic_range_eV": 0.0, "absorption_of_a_small_sphere_in_water_um2_per_um3": {"400 to 700 nm": 13, "700 to 1350 nm": 2.8}, "mean_interband_ε2_from_800_to_2500_nm": 6.4}, "ground_state": {"method": "r²SCAN", "program": "dft", "energy_above_hull_meV_per_atom": 46, "magnetic_order": "none"}, "notes_on_the_results": {"notes": ["The free electrons' plasma energy is 2.40 eV (2.8 nearly perpendicular to the bc plane, 2.6 along b and 1.7 at 5° from c). The plasmon is given for light polarised in the direction in which the crystal conducts best. That polarisation's ε₁ first rises through zero at 0.62 eV, but with an ε₂ of 14 that is too damped to count as a plasmon. The lowest zero that is sharp, or has little loss, is the plasmon at 11.89 eV.", "Up to 8 eV, the mean ε₂ of the transitions between bands has a local peak of 19 at 1.8 eV. For light polarised in the direction in which the crystal conducts best, the ε₂ of the transitions between bands is already over 1 at 0.3 eV, the lowest energy that is looked at, so no onset is given. A clear window, in which it stays under 1 just above the plasmon, is looked for only where the plasmon lies under 5 eV.", "At 633 nm, by axis, ε is 5.5 + 17i at 23° from a, 5.8 + 26i along b and 9.7 + 8.0i at 34° from c. Depending on the polarisation, the reflectance runs from 29 to 55%, a contrast of 26 points.", "The absorption of a small sphere of it in water has no strong, clear peak between 0.5 and 5 eV, but rises to 41 μm² per μm³ by 5 eV. The sphere's plasmon needs ε₁ near −3.5 and a small ε₂.", "From 5.15 eV to 7.44 eV, ε₁ is negative for one polarisation and positive for another, and that is the widest of several such stretches. But to count as hyperbolic it has to be larger in size than ε₂ in both, and no such range is 0.05 eV wide. Within that stretch it comes nearest at 6.36 eV, where ε is −2.9 + 7.4i along b and 2.3 + 6.5i at 23° from c."]}, "run_times": {"this_property": ["r²SCAN single point with independent-particle optics (4 atoms, 630 k-points, 315-point k-mesh for the optics, 68 bands, k·p interpolation between the k-points): 38 s on 4 vCPUs (AMD EPYC)."]}}